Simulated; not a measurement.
{"formula": "Cs3Tl3HgBr8", "space_group": "R-3m", "property": "electric field gradients and quadrupole couplings", "method": {"name": "r²SCAN+rVV10", "program": "dft", "known_error": "These runs use's own PAW data, which differ from the ground state's."}, "notes": ["The gradients are for atoms at rest. Vzz is the tensor's principal value of largest size. A coupling is the size of eQVzz/h, for the isotope's tabulated quadrupole moment Q (Stone, IAEA, INDC(NDS)-0833, 2021). A site's number counts its element's sites in the structure's order.", "Spin–orbit coupling is left out, which can move the gradients at and beside Tl and Hg. In our tests it moved some heavy elements' by next to nothing, and Bi's in Bi₂Se₃ by over half.", "We haven't compared a gradient at Tl and Hg with measurement, so the known error doesn't cover it.", "The remaining notes are on the crystal's structure and ground state.", "Without spin–orbit coupling, the gap in r²SCAN+rVV10 of a halide of Tl or Pb is typically about 10% too narrow."], "values": {"sites": {"Cs": {"Vzz_1e21_V_per_m2": 5.89, "asymmetry": 0.64, "isotope": "133Cs", "quadrupole_coupling_size_MHz": 0.489, "highest_NQR_line_MHz": 0.1}, "Tl": {"Vzz_1e21_V_per_m2": -6.76, "asymmetry": 0.72}, "Hg": {"Vzz_1e21_V_per_m2": -1.5, "asymmetry": 0.0, "Vzz_axis": "along c", "isotope": "201Hg", "quadrupole_coupling_size_MHz": 14.1, "highest_NQR_line_MHz": 7.03}, "Br1": {"Vzz_1e21_V_per_m2": -2.53, "asymmetry": 0.0, "isotope": "79Br", "quadrupole_coupling_size_MHz": 18.9, "highest_NQR_line_MHz": 9.44}, "Br2": {"Vzz_1e21_V_per_m2": 15.4, "asymmetry": 0.17, "isotope": "79Br", "quadrupole_coupling_size_MHz": 115, "highest_NQR_line_MHz": 57.7}}}, "structure": {"cell": {"a": 9.894, "c": 22.416}, "sites": [["Cs", "9d", 0.5, 0, 0.5], ["Tl", "9e", 0.5, 0, 0], ["Hg", "3b", 0, 0, 0.5], ["Br", "6c", 0, 0, 0.2586], ["Br", "18h", 0.1349, 0.8651, 0.575]], "relaxed_in": "r²SCAN+rVV10", "starting_structure": "a calculated one from the Alexandria database"}, "ground_state": {"method": "r²SCAN+rVV10", "program": "dft", "energy_above_hull_meV_per_atom": 74, "magnetic_order": "none"}, "run_times": {"this_property": ["r²SCAN+rVV10 single point with electric field gradients (15 atoms, 4×4×4 k-mesh): 33 s on 4 vCPUs (Intel Xeon)."]}}